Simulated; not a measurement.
{"material": "amorphous SiO₂/largely crystalline HfO₂ with an oxide layer of 50% Dy and 50% Gd, at 3.6×10¹⁴ cations/cm²", "family": "thinner and thicker dipole layers between amorphous silica and largely crystalline hafnia", "design": {"dopant": "Dy", "codopant": "Gd", "share": 50, "cations": 4}, "added_cations_1e14_per_cm2": {"Dy": 1.81, "Gd": 1.81}, "method": "Learned potentials made this structure. NEP89 quenched the two films, and PET-MAD relaxed them, and then, with every mass set to 25 u, melted the middle of the stack at 5000 K, held it at 3200 K for 4.5 ps, cooled it to 1400 K in 9 ps and then to 100 K, and relaxed it. r²SCAN in VASP at 420 eV (PAW, Γ point, dipole correction) then relaxed it for up to 12 steps, towards 0.12 eV/Å. Atoms tagged 0 stayed where the potentials put them, and those tagged 2 moved as one body. A threshold shift is the vacuum step of a blank, which is the same stack with a layer of HfO₂, less this stack's. The learned potential is poor for open 4f shells, so it melted Y in place of Dy, and only the DFT relaxation tells the two apart. There Dy is trivalent, with its 4f electrons held in the core, so their levels are left out of the gap. The learned potential is poor for open 4f shells, so it melted Y in place of Gd, and only the DFT relaxation tells the two apart. There Gd is trivalent, with its 4f electrons held in the core, so their levels are left out of the gap. Our DFT code has no PAW file of Eu, Gd or Yb with 4f in the core, so VASP calculated these cells. The undoped ones are our DFT code's. The blank's layer has as many cations as this one. What HSE06 adds to the blank is taken from a blank with eight. No cell was tested for whether bonds still join the silica to the hafnia.", "check_against_measurements": "At this dose the method failed its check. With La, Al and Y, mean shifts from the blank were 0.165 V off, where predicting no shift gives 0.166, though the three came out in the measured order. From the stack with no layer, which wasn't the check's zero, they were 0.05 V off. The measured values were interpolated or scaled from other doses, and the other elements and quantities are unchecked at this one. Measured with Dy alone, in other stacks: about −0.25 V from a 1 nm cap, of which an unknown share reached the interface (Van Elshocht et al., Journal of Vacuum Science and Technology B 27, 209, 2009). Measured with Gd alone, in other stacks: about −0.35 V from a cap of unknown dose, though +0.11 V without the gate's silicon overlayer (Caraveo-Frescas et al., Applied Physics Letters, 2012).", "limits": "There is no silicon channel, gate metal or fixed charge, and the layer was put at the interface by hand. The potentials have no explicit long-range electrostatics. PET-MAD's energies favour large dipoles more than r²SCAN's do, so it probably exaggerates differences between layers. The slab's free faces can set its gap. The melt's height is fixed by an assumed volume for each oxide, which the added thickness mostly repeats.", "note": "This is one small glass. Its step scatters from glass to glass by 0.6 to 1.2 V, depending on the layer, so only the mean of many is a prediction. A state's shares are of its weight inside VASP's PAW spheres, and another division would give other shares.", "caution": "Some of these results are doubtful; see the notes after them.", "zero_of_the_shifts": "The blank only adds HfO₂ to HfO₂, which should shift nothing, yet its vacuum step lies 0.21 ± 0.05 V from that of the stack with no layer, for an unknown cause. So the zero of these shifts is unsure by about that much, and those from the blank were mostly more negative than the measured ones.", "threshold_shift_of_all_cells_V": {"mean": -0.305, "standard_error": 0.072, "cells": 127, "mean_from_the_stack_with_no_layer": -0.09}, "r2SCAN": {"vacuum_step_hafnia_less_silica_eV": -1.22, "slab_gap_eV": 3.673, "highest_filled_state_shares": {"O": 0.93, "Si": 0.0, "Hf": 0.07, "Dy": 0.0, "Gd": 0.0}, "lowest_empty_state_shares": {"O": 0.22, "Si": 0.0, "Hf": 0.78, "Dy": 0.0, "Gd": 0.0}, "threshold_shift_V": -0.243, "largest_force_left_eV_per_angstrom": 0.11, "dopants": {"Dy": {"effective_coordination_number": 5.91, "oxygen_bond_angstrom": 2.316, "share_of_its_oxygens_on_Si": 0.58, "share_of_its_oxygens_on_Hf": 0.58}, "Gd": {"effective_coordination_number": 5.1, "oxygen_bond_angstrom": 2.286, "share_of_its_oxygens_on_Si": 0.55, "share_of_its_oxygens_on_Hf": 0.55}}, "Si_O_Si_bridges": 40, "oxygens_on_one_Si": 16, "O_O_bonds": 0}, "structure_from_the_learned_potentials": {"cell_angstrom": [10.5, 10.5, 28.0], "elements": "O Si O Si O O Si Si O Si O Si O O O O Si O O O O Si Si O O O Si O O O O O Si O O O O Si O O O O Si O O Si Si Si O O O Si O O Si O O O O O O Si Si O O O O O Si Si Si Si O O O O O Hf O Hf O Hf O O O O Hf O O O Hf O O O Hf Hf O O O O O Hf O O O Hf O O O O O Hf Hf Hf Hf Hf Hf O O Hf O O O O Hf Hf O Hf O O Hf O Hf O O O O Hf Hf Hf O O O O O O Dy O O Dy Gd Gd O O", "tags": "1100011110000011101010000110011010101000100101000000110010011111111111001212111211112212122112111112212212221221121221222122121222221111221212111111111111", "positions_angstrom": [[0.32, 10.19, 12.002], [6.775, 2.43, 11.258], [5.775, 4.204, 5.585], [0.482, 7.724, 6.228], [7.397, 4.171, 7.595], [2.825, 3.646, 9.959], [5.613, 10.239, 11.018], [2.199, 6.217, 16.45], [5.978, 3.689, 11.968], [7.151, 4.893, 6.148], [1.87, 5.605, 8.463], [2.647, 4.184, 8.474], [4.549, 8.046, 6.486], [10.038, 4.964, 7.459], [6.827, 2.606, 9.643], [7.326, 5.292, 10.526], [6.46, 6.484, 9.81], [0.224, 9.252, 5.684], [7.582, 7.637, 9.713], [6.677, 8.81, 7.599], [5.744, 1.231, 11.617], [1.114, 0.074, 6.136], [10.056, 5.0, 5.828], [2.691, 8.866, 8.389], [0.391, 0.531, 7.504], [3.7, 5.672, 13.751], [2.155, 3.464, 11.388], [0.072, 7.45, 7.804], [1.223, 1.496, 5.355], [10.36, 6.08, 10.085], [1.016, 2.244, 11.357], [8.544, 4.627, 5.324], [2.978, 9.4, 9.862], [0.797, 4.043, 5.348], [1.992, 0.184, 10.054], [3.434, 2.932, 5.639], [6.96, 10.046, 10.094], [5.918, 7.465, 7.117], [4.088, 4.281, 7.738], [10.306, 6.548, 5.346], [8.438, 3.337, 14.41], [8.363, 1.619, 7.689], [0.286, 5.98, 8.484], [1.261, 4.784, 11.854], [2.669, 10.062, 6.19], [6.362, 5.231, 11.883], [9.507, 0.617, 8.312], [7.537, 9.067, 8.944], [5.611, 6.534, 8.409], [2.092, 7.518, 6.176], [8.942, 9.605, 8.416], [4.738, 3.371, 6.542], [8.25, 2.25, 11.807], [9.947, 1.026, 9.817], [7.131, 2.637, 8.079], [1.788, 3.089, 7.601], [9.472, 5.346, 12.62], [5.706, 2.26, 7.312], [6.842, 6.506, 6.18], [8.954, 8.134, 17.454], [4.458, 10.054, 9.902], [0.692, 0.708, 10.79], [2.442, 9.72, 17.742], [5.372, 6.411, 11.132], [3.24, 3.178, 12.474], [2.772, 8.195, 10.861], [5.284, 9.334, 12.315], [0.632, 7.476, 12.401], [0.919, 9.023, 13.034], [0.155, 6.047, 11.713], [1.808, 2.898, 5.964], [3.081, 8.616, 6.824], [2.025, 4.704, 15.91], [2.023, 8.995, 22.672], [9.411, 2.688, 18.256], [5.523, 8.993, 22.668], [0.868, 9.742, 17.197], [0.183, 4.426, 18.06], [4.932, 7.988, 14.632], [3.774, 2.595, 22.234], [6.512, 7.119, 17.871], [5.19, 2.32, 16.241], [0.196, 9.374, 14.466], [4.778, 4.013, 15.314], [3.776, 4.065, 20.843], [7.275, 4.064, 20.852], [7.164, 5.154, 17.98], [2.032, 6.552, 22.617], [1.865, 7.46, 15.495], [0.273, 4.068, 20.856], [7.273, 2.591, 22.239], [1.043, 2.616, 14.228], [5.619, 9.079, 19.011], [9.023, 6.551, 22.624], [5.095, 6.094, 15.139], [10.408, 0.931, 18.291], [1.336, 2.432, 17.7], [6.161, 0.815, 15.492], [2.033, 4.47, 19.072], [2.027, 3.744, 22.664], [7.277, 1.339, 20.653], [4.596, 7.295, 18.69], [3.782, 6.593, 20.658], [0.266, 1.342, 20.658], [4.37, 2.342, 18.009], [5.526, 5.182, 21.14], [0.271, 9.313, 20.858], [7.276, 6.591, 20.662], [8.963, 5.218, 18.952], [3.772, 9.313, 20.852], [9.021, 3.742, 22.672], [8.618, 2.643, 16.291], [2.926, 3.668, 14.376], [3.775, 7.844, 22.245], [2.838, 2.569, 19.027], [0.273, 7.847, 22.252], [9.023, 5.183, 21.148], [2.109, 0.355, 18.97], [5.525, 1.299, 22.604], [7.274, 7.843, 22.248], [3.772, 1.338, 20.652], [3.247, 10.249, 16.458], [7.276, 9.311, 20.854], [5.525, 6.549, 22.618], [10.473, 8.019, 16.146], [0.272, 2.595, 22.242], [8.893, 10.277, 19.033], [5.524, 10.427, 21.135], [0.275, 6.594, 20.666], [9.021, 8.994, 22.676], [2.022, 10.43, 21.141], [5.521, 3.741, 22.665], [8.416, 5.418, 14.574], [2.489, 9.384, 13.379], [9.449, 4.497, 16.379], [9.444, 6.981, 14.88], [2.022, 1.303, 22.609], [9.022, 10.431, 21.142], [7.608, 8.576, 18.78], [2.026, 5.184, 21.142], [5.456, 5.265, 19.05], [9.02, 1.3, 22.615], [3.525, 1.788, 14.992], [6.883, 3.223, 17.15], [9.821, 1.052, 16.308], [0.86, 6.358, 17.444], [1.386, 0.738, 15.271], [3.842, 6.364, 16.884], [6.95, 5.601, 15.956], [3.816, 7.596, 12.586], [9.88, 3.101, 12.791], [4.632, 10.129, 14.498], [6.693, 5.792, 13.371], [2.918, 8.346, 18.38]]}, "structure_after_r2SCAN": {"cell_angstrom": [10.5, 10.5, 28.0], "elements": "O Si O Si O O Si Si O Si O Si O O O O Si O O O O Si Si O O O Si O O O O O Si O O O O Si O O O O Si O O Si Si Si O O O Si O O Si O O O O O O Si Si O O O O O Si Si Si Si O O O O O Hf O Hf O Hf O O O O Hf O O O Hf O O O Hf Hf O O O O O Hf O O O Hf O O O O O Hf Hf Hf Hf Hf Hf O O Hf O O O O Hf Hf O Hf O O Hf O Hf O O O O Hf Hf Hf O O O O O O Dy O O Dy Gd Gd O O", "tags": "1100011110000011101010000110011010101000100101000000110010011111111111001212111211112212122112111112212212221221121221222122121222221111221212111111111111", "positions_angstrom": [[0.339, 10.203, 11.969], [6.757, 2.41, 11.251], [5.775, 4.204, 5.585], [0.482, 7.724, 6.228], [7.397, 4.171, 7.595], [2.86, 3.65, 9.951], [5.622, 10.23, 10.994], [2.213, 6.222, 16.365], [5.992, 3.68, 11.971], [7.151, 4.893, 6.148], [1.87, 5.605, 8.463], [2.647, 4.184, 8.474], [4.549, 8.046, 6.486], [10.038, 4.964, 7.459], [6.814, 2.604, 9.64], [7.317, 5.288, 10.513], [6.444, 6.486, 9.814], [0.224, 9.252, 5.684], [7.56, 7.646, 9.728], [6.677, 8.81, 7.599], [5.706, 1.221, 11.608], [1.114, 0.074, 6.136], [10.056, 5.0, 5.828], [2.691, 8.866, 8.389], [0.391, 0.531, 7.504], [3.74, 5.669, 13.723], [2.187, 3.469, 11.377], [0.072, 7.45, 7.804], [1.223, 1.496, 5.355], [10.345, 6.074, 10.073], [1.065, 2.244, 11.316], [8.544, 4.627, 5.324], [2.986, 9.401, 9.853], [0.797, 4.043, 5.348], [2.024, 0.2, 10.028], [3.434, 2.932, 5.639], [6.974, 10.067, 10.081], [5.918, 7.465, 7.117], [4.088, 4.281, 7.738], [10.306, 6.548, 5.346], [8.429, 3.333, 14.364], [8.363, 1.619, 7.689], [0.286, 5.98, 8.484], [1.28, 4.789, 11.813], [2.669, 10.062, 6.19], [6.354, 5.226, 11.871], [9.507, 0.617, 8.312], [7.537, 9.067, 8.944], [5.611, 6.534, 8.409], [2.092, 7.518, 6.176], [8.942, 9.605, 8.416], [4.738, 3.371, 6.542], [8.226, 2.191, 11.797], [9.96, 1.036, 9.808], [7.131, 2.637, 8.079], [1.788, 3.089, 7.601], [9.484, 5.336, 12.595], [5.706, 2.26, 7.312], [6.842, 6.506, 6.18], [8.956, 8.166, 17.338], [4.48, 10.02, 9.873], [0.721, 0.718, 10.758], [2.476, 9.707, 17.648], [5.355, 6.4, 11.13], [3.277, 3.19, 12.46], [2.758, 8.216, 10.871], [5.315, 9.303, 12.28], [0.639, 7.477, 12.371], [0.927, 9.026, 12.992], [0.165, 6.043, 11.693], [1.808, 2.898, 5.964], [3.081, 8.616, 6.824], [2.041, 4.691, 15.866], [2.069, 8.986, 22.537], [9.455, 2.673, 18.149], [5.569, 8.984, 22.532], [0.906, 9.735, 17.095], [0.227, 4.409, 17.935], [4.969, 7.991, 14.598], [3.82, 2.586, 22.099], [6.527, 7.144, 17.792], [5.267, 2.373, 16.2], [0.187, 9.363, 14.414], [4.818, 4.049, 15.297], [3.822, 4.056, 20.708], [7.321, 4.055, 20.717], [7.21, 5.183, 17.91], [2.078, 6.543, 22.481], [1.872, 7.438, 15.378], [0.318, 4.059, 20.72], [7.318, 2.582, 22.103], [1.117, 2.606, 14.177], [5.639, 9.142, 18.87], [9.068, 6.542, 22.488], [5.143, 6.1, 15.088], [10.461, 0.929, 18.168], [1.379, 2.429, 17.617], [6.318, 0.919, 15.454], [2.074, 4.48, 18.95], [2.072, 3.735, 22.528], [7.323, 1.33, 20.517], [4.62, 7.3, 18.58], [3.827, 6.584, 20.522], [0.311, 1.333, 20.522], [4.392, 2.342, 17.926], [5.572, 5.173, 21.005], [0.316, 9.304, 20.723], [7.322, 6.582, 20.526], [9.017, 5.209, 18.842], [3.818, 9.304, 20.716], [9.067, 3.733, 22.536], [8.627, 2.611, 16.227], [2.973, 3.659, 14.358], [3.82, 7.835, 22.109], [2.869, 2.576, 18.935], [0.319, 7.838, 22.116], [9.069, 5.174, 21.012], [2.15, 0.344, 18.863], [5.57, 1.29, 22.469], [7.319, 7.834, 22.113], [3.818, 1.329, 20.517], [3.296, 10.231, 16.373], [7.321, 9.302, 20.718], [5.57, 6.54, 22.482], [10.489, 8.016, 16.067], [0.317, 2.586, 22.107], [8.942, 10.291, 18.916], [5.57, 10.418, 21.0], [0.321, 6.585, 20.531], [9.067, 8.986, 22.541], [2.067, 10.422, 21.005], [5.566, 3.732, 22.529], [8.438, 5.405, 14.541], [2.488, 9.421, 13.358], [9.483, 4.47, 16.282], [9.458, 6.969, 14.825], [2.067, 1.294, 22.473], [9.067, 10.422, 21.006], [7.609, 8.623, 18.653], [2.072, 5.175, 21.006], [5.488, 5.28, 18.935], [9.065, 1.291, 22.48], [3.616, 1.804, 14.964], [6.924, 3.275, 17.111], [9.879, 1.059, 16.201], [0.864, 6.365, 17.348], [1.463, 0.697, 15.168], [3.853, 6.37, 16.81], [6.991, 5.625, 15.907], [3.803, 7.616, 12.602], [9.89, 3.074, 12.753], [4.778, 10.176, 14.449], [6.712, 5.796, 13.346], [2.94, 8.334, 18.296]]}, "notes_on_the_results": {"known_limit": "Where our DFT code holds a lanthanide's 4f shell in the core, it uses pslibrary's PAW files with an added f projector. That projector was set by agreement with VASP, so a repeat in VASP isn't wholly independent. "}, "run_times": ["melt and quench of 2 cells with the learned potential PET-MAD, 64 runs (154 atoms): 1,922 to 4,210 s each on 4 vCPUs (AMD EPYC, Intel Xeon).", "r²SCAN relaxation in VASP, 128 runs (154 atoms): 624 to 10,352 s each on 16 vCPUs (AMD EPYC, Intel Xeon).", "HSE06 single point in VASP, 4 runs (154 atoms): 999 to 1,909 s each on 16 vCPUs (AMD EPYC, Intel Xeon)."]}